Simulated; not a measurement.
{"formula": "GaAmTeO6", "space_group": "P-31c", "property": "orbital make-up of the electronic states", "method": {"name": "r²SCAN, with Löwdin's projections of the states", "program": "our DFT code", "known_error": "In our tests on 61 crystals, our DFT code and VASP agreed within 0.05 eV on a centre and 1 point on a share nine times in ten, but another choice of orbitals often changes a share by 10 to 60% of itself, and typically moves a centre by 0.1 eV, or by 0.3 for an early metal's d and 0.7 for a metal's p."}, "notes": ["Our DFT code projects the states on free atoms' orbitals, made orthogonal by Löwdin's method, and our own script averages over energy, so counts and shares are approximate.", "A shell's centre is the mean energy of the middle 80% of its filled states, over all its element's atoms, and its marks are the means around their 10% and 90% points. Its count includes its share of the bonds, so a formally empty shell has one too.", "What a shell has below the lowest energy that is counted, as in the 2s bands of N, O and F, is left out, so its count can be short.", "Energies are from the valence-band top, and states are counted down to −12 eV, or −17 for Ga 4s and Te 5s. A shell may have gaps between its marks, so its centre is a mean and needn't be a level. Weight in a distant band can pull a mark far out, and the centre too.", "In reality the 5f states of Am are much changed by spin–orbit coupling and by correlation, which are left out, so their figures are only a rough guide.", "The shares of the highest filled and the lowest empty state are means over any states that are degenerate with them. Those within 0.3 eV can differ, since a flatter band nearby can outweigh that state.", "The rest of the states lies in shells that aren't named, such as most elements' outer s, or in no orbital, as between the atoms. Most metals' empty p shells aren't projected on, so their neighbours' counts and shares take in part of that weight.", "The d shell of Am is wide enough to take in part of the neighbours' states, so its weight in the filled states can be too high.", "These states are calculated without spin–orbit coupling, which would split Te 5p.", "The remaining notes are on the crystal's structure and ground state.", "Nearly all the compounds of Am from which the hull is built are copies of like elements' compounds, so a missing competing phase is likelier than usual.", "A partly filled 5f shell has several states in r²SCAN, and a calculation can end in one that is up to 0.1 eV per atom above the lowest, with another gap and another ranking of the magnetic orders. In our tests against measurement, r²SCAN bound trivalent americium too weakly, by about 0.8 eV for each Am atom, and tetravalent by 0.4. So it can make americium divalent where it really isn't.", "The ground state's moments on americium are the spins alone, without the orbital moments that spin–orbit coupling brings. In trivalent americium, the usual kind, the orbital moment cancels the spin, so americium may really have no moment.", "r²SCAN puts the filled 5f levels of americium too high and the empty ones too low, so the real gap may be much wider than r²SCAN's, as it was by 1.5 to 2 eV in our tests of three dioxides.", "With spin–orbit coupling a gap in r²SCAN is usually too narrow, so it needn't be nearer the real one than the gap without.", "r²SCAN can choose the wrong magnetic order, or give one to a crystal that really has none."], "caution": "The crystal's structure or ground state is in some doubt; see the notes after the results.", "structure": {"cell": {"a": 5.135, "c": 10.201}, "sites": [["Ga", "2c", "1/3", "2/3", 0.25], ["Am", "2b", 0, 0, 0], ["Te", "2d", "2/3", "1/3", 0.25], ["O", "12i", 0.008, 0.3724, 0.6438]], "relaxed_in": "r²SCAN", "starting_structure": "a guess, made by putting other elements into another crystal's structure, with its cell estimated from like compounds, by learned potentials and a fit to DFT's volumes"}, "values": {"filled_shells": {"Ga 4s": {"electrons_per_atom": 0.5, "centre_eV": -7.36, "lower_mark_eV": -9.4, "upper_mark_eV": -6.6}, "Ga 4p": {"electrons_per_atom": 0.7, "centre_eV": -5.42, "lower_mark_eV": -7.3, "upper_mark_eV": -3.8}, "Am 6d": {"electrons_per_atom": 1.0, "centre_eV": -4.71, "lower_mark_eV": -7.3, "upper_mark_eV": -2.9}, "Am 5f": {"electrons_per_atom": 6.2, "centre_eV": -0.66, "lower_mark_eV": -2.2, "upper_mark_eV": -0.1}, "Te 5s": {"electrons_per_atom": 0.7, "centre_eV": -10.9, "lower_mark_eV": -11.2, "upper_mark_eV": -10.3}, "Te 5p": {"electrons_per_atom": 1.2, "centre_eV": -6.94, "lower_mark_eV": -7.4, "upper_mark_eV": -5.6}, "O 2p": {"electrons_per_atom": 4.9, "centre_eV": -4.13, "lower_mark_eV": -7.2, "upper_mark_eV": -2.4}}, "shares_within_0.3_eV_of_the_valence_band_top_percent": {"Am 5f": 88, "O 2p": 9, "the rest": 2}, "shares_within_0.3_eV_of_the_conduction_band_bottom_percent": {"Am 5f": 89, "O 2p": 8, "the rest": 2}, "shares_of_the_highest_filled_state_percent": {"Am 5f": 83, "O 2p": 15, "the rest": 2}, "shares_of_the_lowest_empty_state_percent": {"Am 5f": 89, "O 2p": 5, "Te 5s": 1, "Ga 4s": 1, "the rest": 3}, "other_spins_edge_below_the_valence_band_top_eV": 2.13, "other_spins_edge_above_the_conduction_band_bottom_eV": 1.27, "top_and_bottom_have_opposite_spins": false}, "ground_state": {"method": "r²SCAN", "program": "our DFT code", "energy_above_hull_meV_per_atom": 0, "magnetic_order": "ferromagnetic", "kind_of_order_is_decided_in_this_method": false}, "notes_on_the_results": {"notes": ["The remaining notes are on the crystal's structure and ground state.", "The magnetic order is undecided, since the lowest states are too close to rank with confidence.", "A distortion to a lower symmetry strains the crystal by up to 1.0% and shifts atoms by up to 0.02 Å, which is averaged out in the structure that is given."]}, "run_times": {"this_property": ["Our DFT code, r²SCAN single point with density of states (18 atoms, 147 k-points, 1,014-point k-mesh for the density of states, spin-polarised): 58 s on 16 vCPUs (AMD EPYC)."]}}